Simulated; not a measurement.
{"formula": "ScRuPdSn", "space_group": "F-43m", "property": "Bader charges", "method": {"name": "r²SCAN, with Bader's analysis of the density", "program": "our DFT code", "known_error": "In our tests on over 100 crystals, our DFT code's and VASP's mean charges of an element differed by 0.01 e in the median, and by about 0.3 e at most, in perchlorates, where our DFT code's match a calculation with all the electrons."}, "notes": ["A Bader charge is not an oxidation state: in a salt it's usually smaller, and in an alloy it also counts how the atoms share the space.", "Our own script averages the atoms' charges, and gives any maximum of the density on a bond between two like atoms of a non-metal or metalloid to those atoms.", "Electrons between the atoms, as in an electride, count as an atom's unless the density has a maximum there.", "The values leave out spin–orbit coupling."], "caution": "The crystal's structure or ground state is in some doubt; see the notes after the results.", "structure": {"cell": {"a": 6.451}, "sites": [["Sc", "4a", 0, 0, 0], ["Ru", "4c", 0.25, 0.25, 0.25], ["Pd", "4d", 0.75, 0.75, 0.75], ["Sn", "4b", 0.5, 0.5, 0.5]], "relaxed_in": "r²SCAN", "starting_structure": "a calculated one from the Open Quantum Materials Database"}, "values": {"mean_charges_e": {"Sc": 1.56, "Ru": -1.03, "Pd": -0.85, "Sn": 0.31}, "mean_basin_volumes_Å3": {"Sc": 10.1, "Ru": 20.4, "Pd": 18.9, "Sn": 17.8}}, "ground_state": {"method": "r²SCAN", "program": "our DFT code", "energy_above_hull_meV_per_atom": 57, "magnetic_order": "ferromagnetic", "kind_of_order_is_decided_in_this_method": false}, "notes_on_the_results": {"notes": ["The remaining notes are on the crystal's structure and ground state.", "The magnetic order is undecided, since the lowest states are too close to rank with confidence. DFT often gives a metal weak moments that the real one lacks, so this one's may not be real."]}, "run_times": {"this_property": ["Our DFT code, r²SCAN single point with Bader charges (4 atoms, 15×15×15 k-mesh, spin-polarised): 85 s on 4 vCPUs (AMD EPYC)."]}}